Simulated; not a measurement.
{"formula": "Y8In2Ga", "space_group": "C2/m", "property": "orbital make-up of the electronic states", "method": {"name": "r²SCAN, with Löwdin's projections of the states", "program": "our DFT code", "known_error": "In our tests on 61 crystals, our DFT code and VASP agreed within 0.05 eV on a centre and 1 point on a share nine times in ten, but another choice of orbitals often changes a share by 10 to 60% of itself, and typically moves a centre by 0.1 eV, or by 0.3 for an early metal's d and 0.7 for a metal's p."}, "notes": ["Our DFT code projects the states on free atoms' orbitals, made orthogonal by Löwdin's method, and our own script averages over energy, so counts and shares are approximate.", "A shell's centre is the mean energy of the middle 80% of its filled states, over all its element's atoms, and its marks are the means around their 10% and 90% points. Its count includes its share of the bonds, so a formally empty shell has one too.", "Energies are from the Fermi level, and states are counted down to −17 eV. A shell may have gaps between its marks, so its centre is a mean and needn't be a level. Weight in a distant band can pull a mark far out, and the centre too.", "Densities of states are of both spins, and are converged to about 5%, except beside narrow peaks and in dips. Those at the Fermi level are averaged over about 0.1 eV, so beside a steep edge they take in its tail.", "The rest of the states lies in shells that aren't named, such as most elements' outer s, or in no orbital, as between the atoms. Most metals' empty p shells aren't projected on, so their neighbours' counts and shares take in part of that weight.", "The d shell of Y is wide enough to take in part of the neighbours' states, so its weight in the filled states and at the Fermi level can be too high.", "These states are calculated without spin–orbit coupling, which would split In 5p."], "caution": "The crystal's structure or ground state is in some doubt; see the notes after the results.", "values": {"filled_shells": {"Y 4d": {"electrons_per_atom": 2.0, "centre_eV": -1.21, "lower_mark_eV": -3.9, "upper_mark_eV": -0.2}, "In 5s": {"electrons_per_atom": 1.2, "centre_eV": -5.81, "lower_mark_eV": -6.4, "upper_mark_eV": -4.3}, "In 5p": {"electrons_per_atom": 2.6, "centre_eV": -1.75, "lower_mark_eV": -3.1, "upper_mark_eV": -0.7}, "Ga 4s": {"electrons_per_atom": 1.2, "centre_eV": -6.38, "lower_mark_eV": -6.8, "upper_mark_eV": -4.7}, "Ga 4p": {"electrons_per_atom": 2.6, "centre_eV": -1.76, "lower_mark_eV": -3.0, "upper_mark_eV": -0.6}}, "states_at_the_fermi_level_per_eV_per_atom": 0.89, "mean_states_per_eV_per_atom_in_ranges_from_the_fermi_level": {"−1.5 to 0 eV": 0.95, "−0.3 to 0 eV": 0.97, "0 to 0.3 eV": 0.83, "0 to 1.5 eV": 1.09}, "shares_at_the_fermi_level_percent": {"Y 4d": 82, "In 5p": 5, "Ga 4p": 4, "the rest": 9}, "states_at_the_fermi_level_per_eV_per_atom_of_its_element": {"Y 4d": 1.0, "In 5s": 0.015, "In 5p": 0.25, "Ga 4s": 0.016, "Ga 4p": 0.37}}, "structure": {"cell": {"a": 19.11, "b": 5.175, "c": 6.765, "beta": 106.86}, "sites": [["Y", "4i", 0.0907, 0, 0.4574], ["Y", "4i", 0.1536, 0, 0.9869], ["Y", "4i", 0.2885, 0, 0.6844], ["Y", "4i", 0.4812, 0, 0.2202], ["In", "4i", 0.3218, 0, 0.2573], ["Ga", "2a", 0, 0, 0]], "relaxed_in": "r²SCAN", "starting_structure": "a calculated one from the Alexandria database"}, "ground_state": {"method": "r²SCAN", "program": "our DFT code", "energy_above_hull_meV_per_atom": 78, "magnetic_order": "ferromagnetic", "kind_of_order_is_decided_in_this_method": false}, "notes_on_the_results": {"notes": ["Within 1.5 eV of the Fermi level the density of states, per eV and atom and averaged over about 0.1 eV, is highest (1.30) at +1.15 eV. Within 1.5 eV of the Fermi level it is lowest (0.74) at −0.85 eV.", "The remaining notes are on the crystal's structure and ground state.", "The magnetic order is undecided, since the lowest states are too close to rank with confidence. DFT often gives a metal weak moments that the real one lacks, so this one's may not be real."]}, "run_times": {"this_property": ["Our DFT code, r²SCAN single point with density of states, 2 runs (11 atoms, 1,690-point k-mesh for the density of states, spin-polarised): 2.6 min (294 k-points) and 6.2 min (1,089 k-points) on 16 vCPUs (AMD EPYC)."]}}